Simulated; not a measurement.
{"formula": "MgSiAsP", "space_group": "Cc", "property": "point defect", "of": {"defect": "O on P's site"}, "method": {"name": "HSE06 supercell at one k-point, with the atoms held where r²SCAN left them after a search in PBEsol, and corrected for its size", "program": "VASP 6.6.1, with our DFT code for the band gap and the permittivities, and pydefect 0.10.1 for the correction", "known_error": "Twenty donors' levels were 0.13 eV from measured ones on average, but the eight deeper than 0.1 eV were 0.3 off and the worst 1.2."}, "notes": ["Charges from +1 to −1 were calculated, in a supercell of 48 atoms whose images lie 10.5 Å apart. There, at one mean-value k-point, away from Γ, VASP relaxed ten defect structures with PBEsol, and then, with r²SCAN, the best at each charge that the defect held. A relaxation stops, often at its first step in the second functional, once it is predicted to gain under 4 meV more in the first or 8 meV in the second, and that gain is counted. One that runs out of steps may have up to 50 meV left. The size correction (after Kumagai and Oba) uses a static permittivity of 10.4 to 10.7 by axis.", "Only the nearest neighbours are listed, so longer bonds may be left out.", "The remaining notes are on the crystal's structure and ground state.", "The gap in r²SCAN is typically 20 to 30% too narrow, by our tests."], "structure": {"cell": {"a": 8.232, "b": 8.232, "c": 6.594, "beta": 127.78}, "sites": [["Mg", "4a", 0, 0.1317, 0], ["Si", "4a", 0.0118, 0.3802, 0.4996], ["As", "4a", 0.1519, 0.1429, 0.7494], ["P", "4a", 0.1127, 0.3969, 0.2502]], "relaxed_in": "r²SCAN", "starting_structure": "a calculated one from the Open Quantum Materials Database"}, "values": {"host_band_gap_eV": 1.86, "stable_charges": [1, 0, -1], "transition_levels": [{"charges": "+1/0", "above_valence_band_eV": 1.1, "below_conduction_band_eV": 0.77}, {"charges": "0/-1", "above_valence_band_eV": 1.35, "below_conduction_band_eV": 0.51}]}, "ground_state": {"method": "r²SCAN", "program": "our DFT code", "energy_above_hull_meV_per_atom": 2, "magnetic_order": "none"}, "notes_on_the_results": {"notes": ["VASP then ran HSE06 on three of the defect's structures and on the perfect cell, with the atoms held. Those are the states that were stable in r²SCAN or might become so, and the hybrid hasn't tested any other charge. The valence-band top is the perfect cell's highest level, moved by r²SCAN's step from its k-point to the true top, and the gap of 1.9 eV is HSE06's by our DFT code.", "As the Fermi level rises through the gap, the defect's charge goes from +1 to 0, then −1. (+1/0) lies 1.10 eV above the valence-band top and 0.77 eV below the conduction-band bottom. (0/−1) lies 1.35 eV above the valence-band top and 0.51 eV below the conduction-band bottom.", "Counting from the valence-band top, the study from r²SCAN's energies, in the same gap, has (+1/0) at 1.04 eV; (0/−1) at 1.38 eV.", "At a charge of +1, it has 1 Si at 1.68 Å and 2 Mg at 2.05 to 2.08 Å, where P had 2 Si at 2.26 Å and 2 Mg at 2.55 Å (of which 1 Si is now 3.46 Å away), and lies 0.6 Å off the site. At a charge of 0, with one unpaired electron and 51% of the atoms' spin on one Si, it has 1 Si at 1.68 Å and 2 Mg at 2.05 Å, where P had 2 Si at 2.26 Å and 2 Mg at 2.55 Å (of which 1 Si is now 3.23 Å away), and lies 0.7 Å off the site. At a charge of −1, it has 1 Si at 1.66 Å and 2 Mg at 2.03 Å, where P had 2 Si at 2.26 Å and 2 Mg at 2.55 Å (of which 1 Si is now 3.14 Å away), and lies 0.9 Å off the site, and one Mg atom has moved 0.9 Å towards the defect's site."]}, "run_times": {"this_property": ["Our DFT code, r²SCAN single point (8 atoms, 60 k-points): 7 s on 4 vCPUs (AMD EPYC).", "Our DFT code, HSE06 single point with band energies (8 atoms, 60 k-points, bands at 4 k-points): 65 s on 16 vCPUs (AMD EPYC).", "Our DFT code, r²SCAN single point with band energies (8 atoms, 5×5×5 k-mesh, bands at 4 k-points): 13 s on 4 vCPUs (AMD EPYC).", "Our DFT code, r²SCAN DFPT Γ-point phonons, permittivity and Born charges with their ground state (8 atoms, 80 k-points, further k-points of its own for the field's response): 46 s on 16 vCPUs (AMD EPYC).", "pydefect, finite-size charge corrections, 11 runs: 1 to 3 s each on 4 vCPUs (AMD EPYC), summing to 24 s.", "Its runs, timed or not, include those on the perfect crystal, and the semilocal search for the defect's structures."]}}